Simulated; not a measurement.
{"formula": "Y2Ni3Si5", "space_group": "Ibam", "property": "electric field gradients and quadrupole couplings", "method": {"name": "r²SCAN", "program": "our DFT code", "known_error": "In our tests on 74 crystals, 83 quadrupole couplings of various elements lay typically 10% from the measured ones, and within 25% four times in five, though small ones can be far off."}, "notes": ["The gradients are for atoms at rest. Vzz is the tensor's principal value of largest size. A coupling is the size of eQVzz/h, for the isotope's tabulated quadrupole moment Q (Stone, IAEA, INDC(NDS)-0833, 2021). A site's number counts its element's sites in the structure's order."], "caution": "Some of these results are doubtful; see the notes after them.", "values": {"sites": {"Y": {"Vzz_1e21_V_per_m2": 2.96, "asymmetry": 0.84}, "Ni1": {"Vzz_1e21_V_per_m2": 2.24, "asymmetry": 0.87, "Vzz_axis": "along b (towards a neighbouring Si)", "isotope": "61Ni", "quadrupole_coupling_size_MHz": 8.78, "highest_NQR_line_MHz": 4.91}, "Ni2": {"Vzz_1e21_V_per_m2": -0.72, "asymmetry": 0.94, "Vzz_axis": "at 66° to its shortest bond (to Si)", "isotope": "61Ni", "quadrupole_coupling_size_MHz": 2.83, "highest_NQR_line_MHz": 1.61}, "Si1": {"Vzz_1e21_V_per_m2": -2.37, "asymmetry": 0.39}, "Si2": {"Vzz_1e21_V_per_m2": -3.45, "asymmetry": 0.38}, "Si3": {"Vzz_1e21_V_per_m2": -3.11, "asymmetry": 0.21}}}, "structure": {"cell": {"a": 9.553, "b": 11.052, "c": 5.637}, "sites": [["Y", "8j", 0.2371, 0.3693, 0], ["Ni", "4a", 0, 0, 0.25], ["Ni", "8j", 0.1136, 0.6334, 0], ["Si", "4b", 0.5, 0, 0.25], ["Si", "8g", 0, 0.236, 0.25], ["Si", "8j", 0.1503, 0.108, 0]], "relaxed_in": "r²SCAN", "starting_structure": "a calculated one from the Materials Project"}, "ground_state": {"method": "r²SCAN", "program": "our DFT code", "energy_above_hull_meV_per_atom": 0, "magnetic_order": "none"}, "notes_on_the_results": {"notes": ["At Ni2, a coarser mesh of k-points changes the gradient by 7%.", "By Löwdin's projections, Ni1's d orbitals hold 8.90 electrons, and dxy + dx²−y² − (dxz + dyz)/2 − dz² is +0.03, with z along the axis of Vzz; Ni2's d orbitals hold 8.88 electrons, and dxy + dx²−y² − (dxz + dyz)/2 − dz² is −0.03, with z along the axis of Vzz. These counts move charge from anions to cations, so they compare only between sites with like neighbours, and to about 0.03 electron. A positive imbalance makes Vzz more positive, but uneven p orbitals, which aren't counted, often outweigh it.", "The gradient at Ni1 and Ni2 is less sure than the known error says. In our repeats of gradients over 0.3 × 10²¹ V/m² that passed our other checks, our DFT code's and VASP's sizes differed by over a quarter at 17 of 48 sites of Ni and 12 of 44 of Ir, against 4% of all others.", "At Y, Si1, Si2 and Si3, a coarser mesh of k-points may change the gradient by up to a quarter, or by 0.04 × 10²¹ V/m² where it is small.", "Where the asymmetry is near 1, Vzz's sign and axis say little."]}, "run_times": {"this_property": ["Our DFT code, r²SCAN single point with electric field gradients, 2 runs (20 atoms): 16 s (720 k-points) and 20 s (360 k-points) on 16 vCPUs (AMD EPYC).", "Our DFT code, r²SCAN single point (20 atoms, 360 k-points): 26 s on 16 vCPUs (AMD EPYC).", "Together these used 17 vCPU-minutes."]}}